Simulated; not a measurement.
{"formula": "Ag3SbS4", "space_group": "I-42m", "property": "shifts of the vibrations at Γ with pressure", "method": {"name": "harmonic modes at Γ, from force constants by perturbation theory in r²SCAN, in cells with 2% less and more volume, with the shape and atoms relaxed", "program": "The DFT code, with our own scripts for the modes and their slopes", "known_error": "In our tests on 14 insulators without moments, half of 62 measured slopes, all under 10 cm⁻¹ per GPa, were met within 0.4, and nine in ten within 1.1."}, "notes": ["A Grüneisen parameter is −d ln ν/d ln V, and a slope is that times the frequency over the bulk modulus, both at zero pressure and 0 K.", "Under 50 cm⁻¹ neither a Grüneisen parameter nor a slope counts as a value, since a small error in the forces can change them much.", "In our tests, two codes' Grüneisen parameters differed by up to 0.15 for lines above 170 cm⁻¹, and mostly by up to 0.4 for those from 90 to 150, and none under 90 was compared. For a line near 90 cm⁻¹ that pressure softens fast, they were −5.9 and −4.4.", "Polar modes are taken at their transverse frequencies.", "The values leave out spin–orbit coupling.", "The remaining notes are on the crystal's structure and ground state.", "r²SCAN puts Cu's and Ag's filled d levels too high, so such a compound's gap is typically 0.6 to 1.1 eV too narrow, and can close."], "caution": "Some of these results are doubtful; see the notes after them.", "values": {"highest_mode_slope_cm-1_per_GPa": 6.6, "highest_mode_gruneisen_parameter": 1.05, "least_gruneisen_parameter_of_modes_from_50_cm-1": 0.3, "modes": [{"frequency_cm-1": 16, "symmetry": "E", "allowed_in": "Raman and infrared", "gruneisen_parameter": null, "slope_cm-1_per_GPa": null, "kinetic_energy_and_motion": "Ag 86%"}, {"frequency_cm-1": 41, "symmetry": "B1", "allowed_in": "Raman", "gruneisen_parameter": null, "slope_cm-1_per_GPa": null, "kinetic_energy_and_motion": "Ag 91%"}, {"frequency_cm-1": 55, "symmetry": "B2", "allowed_in": "Raman and infrared", "gruneisen_parameter": 1.0, "slope_cm-1_per_GPa": 1.0, "kinetic_energy_and_motion": "Ag 78%, Sb 17%"}, {"frequency_cm-1": 57, "symmetry": "E", "allowed_in": "Raman and infrared", "gruneisen_parameter": 0.3, "slope_cm-1_per_GPa": 0.4, "kinetic_energy_and_motion": "Ag 75%, Sb 18%"}, {"frequency_cm-1": 106, "symmetry": "E", "allowed_in": "Raman and infrared", "gruneisen_parameter": 2.4, "slope_cm-1_per_GPa": 4.7, "kinetic_energy_and_motion": "Ag 60%, Sb 28%"}, {"frequency_cm-1": 116, "symmetry": "B2", "allowed_in": "Raman and infrared", "gruneisen_parameter": 2.0, "slope_cm-1_per_GPa": 4.3, "kinetic_energy_and_motion": "Ag 58%, Sb 30%"}, {"frequency_cm-1": 197, "symmetry": "B2", "allowed_in": "Raman and infrared", "gruneisen_parameter": 1.6, "slope_cm-1_per_GPa": 5.8, "kinetic_energy_and_motion": "S 85%; stretches Ag–S"}, {"frequency_cm-1": 201, "symmetry": "E", "allowed_in": "Raman and infrared", "gruneisen_parameter": 1.72, "slope_cm-1_per_GPa": 6.4, "kinetic_energy_and_motion": "S 81%; stretches Ag–S"}, {"frequency_cm-1": 211, "symmetry": "E", "allowed_in": "Raman and infrared", "gruneisen_parameter": 2.39, "slope_cm-1_per_GPa": 9.4, "kinetic_energy_and_motion": "S 87%; stretches Ag–S"}, {"frequency_cm-1": 222, "symmetry": "A2", "allowed_in": "neither Raman nor infrared", "gruneisen_parameter": 1.97, "slope_cm-1_per_GPa": 8.1, "kinetic_energy_and_motion": "S 100%; stretches Ag–S"}, {"frequency_cm-1": 232, "symmetry": "A1", "allowed_in": "Raman", "gruneisen_parameter": 1.69, "slope_cm-1_per_GPa": 7.2, "kinetic_energy_and_motion": "S 100%; stretches Ag–S"}, {"frequency_cm-1": 254, "symmetry": "B1", "allowed_in": "Raman", "gruneisen_parameter": 1.75, "slope_cm-1_per_GPa": 8.2, "kinetic_energy_and_motion": "S 91%; stretches Ag–S"}, {"frequency_cm-1": 322, "symmetry": "A1", "allowed_in": "Raman", "gruneisen_parameter": 0.92, "slope_cm-1_per_GPa": 5.5, "kinetic_energy_and_motion": "S 100%; stretches Sb–S"}, {"frequency_cm-1": 334, "symmetry": "E", "allowed_in": "Raman and infrared", "gruneisen_parameter": 1.04, "slope_cm-1_per_GPa": 6.5, "kinetic_energy_and_motion": "S 78%, Sb 22%; stretches Sb–S"}, {"frequency_cm-1": 338, "symmetry": "B2", "allowed_in": "Raman and infrared", "gruneisen_parameter": 1.05, "slope_cm-1_per_GPa": 6.6, "kinetic_energy_and_motion": "S 77%, Sb 23%; stretches Sb–S"}], "bulk_modulus_GPa": 54, "percent_change_of_axes_for_1_percent_of_volume": {"a": 0.34, "c": 0.31}}, "structure": {"cell": {"a": 5.813, "c": 11.484}, "sites": [["Ag", "2a", 0, 0, 0], ["Ag", "4d", 0, 0.5, 0.25], ["Sb", "2b", 0, 0, 0.5], ["S", "8i", 0.2356, 0.2356, 0.3796]], "relaxed_in": "r²SCAN", "starting_structure": "a calculated one from the Open Quantum Materials Database"}, "ground_state": {"method": "r²SCAN", "program": "dft", "energy_above_hull_meV_per_atom": 14, "magnetic_order": "none"}, "notes_on_the_results": {"notes": ["The line at 16 cm⁻¹ would turn imaginary within the range of volume, so its slope holds only close to the relaxed crystal.", "The lowest frequency is too near zero to tell whether the crystal would distort, since for such a vibration a real one under 20 cm⁻¹ can't be told from an imaginary one.", "A separate calculation of its harmonic spectrum, by frozen waves, found no imaginary mode at its own wavevectors."]}, "run_times": {"this_property": ["r²SCAN relaxation in a fixed cell, 5 runs (8 atoms, 200 k-points): from 15 s (1 step) to 28 s (3 steps) on 4 vCPUs (AMD EPYC), summing to 1.7 min.", "r²SCAN DFPT Γ-point phonons with their ground state, 4 runs (8 atoms): from 22 s (200 k-points) to 81 s (800 k-points) on 16 vCPUs (AMD EPYC), summing to 4.2 min.", "Together these used 74 vCPU-minutes."]}}